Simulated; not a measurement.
{"formula": "GdTe3", "space_group": "Cmcm", "property": "magnetic moments under pressure", "method": {"name": "r²SCAN+rVV10, from cells of slightly less and more volume with the shape and atoms relaxed, at 0 K", "program": "dft", "known_error": "In our tests of r²SCAN on three strongly magnetic metals, the net moment's fall with pressure was within 12% of the measured one in two of them, but three times too small in YFe₂, and in 29 crystals whose d ln m/d ln V was 1 or more, another meta-GGA found no magnetic order in half, and typically differed by a factor of two in the rest."}, "notes": ["Its molecules, chains or layers are only weakly bound to one another, so the modulus, and any slope per GPa, is rough.", "The values leave out spin–orbit coupling."], "caution": "The crystal's structure or ground state is in some doubt; see the notes after the results.", "structure": {"cell": {"a": 4.293, "b": 25.854, "c": 4.368}, "sites": [["Gd", "4c", 0, 0.17, 0.25], ["Te", "4c", 0, 0.2946, 0.25], ["Te", "4c", 0, 0.5725, 0.25], ["Te", "4c", 0, 0.9273, 0.25]], "relaxed_in": "r²SCAN+rVV10", "starting_structure": "a calculated one from the Open Quantum Materials Database"}, "values": {"log_moment_slope_with_log_volume": 0.01, "hydrostatic_bulk_modulus_GPa": 39.4}, "ground_state": {"method": "r²SCAN+rVV10", "program": "dft", "energy_above_hull_meV_per_atom": 0, "magnetic_order": "antiferromagnetic"}, "notes_on_the_results": {"notes": ["With 2% less and more volume (steps of 0.02 in ln V), and the shape and atoms relaxed, in the same magnetic order, the pressure changes by +0.86 and −0.71 GPa, which is a bulk modulus of 39.4 GPa. Each 1% of volume changes a by 0.18%, b by 0.63% and c by 0.20%.", "The integral of the spin density's size, which is 1.82 μB per atom, changes by −0.02% when squeezed and by +0.02% when stretched, so d ln m/d ln V is 0.01.", "The remaining notes are on the crystal's structure and ground state.", "r²SCAN+rVV10 can choose the wrong magnetic order in a metal."]}, "run_times": {"this_property": ["r²SCAN+rVV10 relaxation in a fixed cell, 9 runs (16 atoms, 180 k-points, spin-polarised): from 48 s (2 steps) to 96 s (4 steps) on 16 vCPUs (AMD EPYC), summing to 11 min."]}}